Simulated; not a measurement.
{"formula": "Rb2Nd2US6", "space_group": "C2/m", "property": "relaxed structure and formation energy", "method": {"name": "r²SCAN+rVV10", "program": "Our DFT code, and our DFT code for spin–orbit coupling", "known_error": "On compounds of Pa to Cm in our tests, with or without rVV10, it missed over 50 measured formation enthalpies by 0.07 to 0.08 eV per atom and 147 volumes by 2.2% on average. Its competing phases and elements may have used any of our builds. Put on one zero, their energies agreed within 0.13 meV per atom in nine of ten, but about one magnetic run in fifty ended in another state."}, "notes": ["A learned potential took the relaxation's first steps, and DFT finished it. No distortion of lower symmetry was looked for, except any that an order of spins or orbitals brings, so the crystal may be unstable against one.", "The values with spin–orbit coupling rest on a further run, with no atom moved and the spins started along c. All the others leave it out. With Pa to Cm we haven't tested the coupling's effect on the formation energy against measurement, and it can differ much between functionals and between programs.", "The hull is built from a list of measured and predicted phases of these elements, in the same method. Most of those were relaxed by a learned potential and then loosely by DFT, which in a few left the potential's cell as it was.", "A label such as S1 counts that element's sites, in the structure's order.", "The formation energy is relative to bcc Rb, double hcp Nd, α-U and orthorhombic S₈.", "Our list of phases has no other structure of this formula, so none was compared.", "Nd is calculated as trivalent, with its 4f electrons held in the core, so their moment and levels are left out. Its PAW file is pslibrary's, regenerated with an added f projector that was set by agreement with VASP.", "A partly filled 5f shell has several states in r²SCAN, and a calculation can end in one that is up to 0.1 eV per atom above the lowest, with another gap and another ranking of the magnetic orders.", "The moments on uranium are the spins alone, without the orbital moment, which opposes the spin and is usually as large or larger. The real moments on uranium, and their order, may be quite different, or they may vanish.", "Uranium has no stable isotope, so this crystal is radioactive.", "Its gap is called direct or indirect in the zone of the magnetic cell, which is twice as large as the crystal's primitive cell and folds its bands. r²SCAN puts the filled 5f levels of uranium too high and the empty ones too low, so the real gap may be much wider than r²SCAN's.", "r²SCAN+rVV10 can choose the wrong magnetic order, or give one to a crystal that really has none."], "caution": "Some of these results are doubtful; see the notes after them.", "structure": {"cell": {"a": 7.159, "b": 12.366, "c": 8.093, "beta": 107.48}, "sites": [["Rb", "4g", 0, 0.1699, 0], ["Nd", "4h", 0, 0.3338, 0.5], ["U", "2c", 0, 0, 0.5], ["S", "4i", 0.2524, 0, 0.3084], ["S", "8j", 0.2247, 0.1618, 0.6922]], "relaxed_in": "r²SCAN+rVV10", "before_relaxation": {"source": "a calculated one from the Alexandria database", "space_group": "C2/m", "cell": {"a": 7.192, "b": 12.392, "c": 8.22, "beta": 107.17}, "sites": [["Rb", "4g", 0, 0.1695, 0], ["Nd", "4h", 0, 0.3338, 0.5], ["U", "2c", 0, 0, 0.5], ["S", "4i", 0.2519, 0, 0.3119], ["S", "8j", 0.2223, 0.1609, 0.6886]]}}, "values": {"formation_energy_eV_per_atom": -2.024, "energy_above_hull_meV_per_atom": 26, "band_gap_eV": 0.84, "gap_is_direct": false, "least_direct_gap_eV": 0.85, "density_g_per_cm3": 4.32, "volume_Å3_per_atom": 31.06, "magnetic_order_without_4f_moments": "antiferromagnetic", "kind_of_order_is_decided_in_this_method": true, "net_moment_without_4f_moments_μB_per_formula_unit": 0.0, "formation_energy_with_spin_orbit_eV_per_atom": -2.026, "band_gap_with_spin_orbit_eV": 0.74, "dimensions_of_bonding": 3, "is_polar": false, "nearest_neighbours_Å": {"U–S": 2.71, "Nd–S": 2.83, "Rb–S": 3.35}, "neighbours": {"Rb": "6 S (4 at 3.35 and 2 at 3.39 Å) [RbS₆ octahedron, angles 72 to 105°]", "Nd": "6 S (2 at 2.83 and 4 at 2.85 Å) [NdS₆ octahedron, angles 82 to 96°]", "U": "6 S (2 at 2.71 and 4 at 2.74 Å) [US₆ octahedron, angles 86 to 94°]", "S1": "1 U at 2.71 Å, 2 Nd at 2.85 Å and 2 Rb at 3.35 Å", "S2": "1 U at 2.74 Å, 2 Nd at 2.83 and 2.85 Å and 2 Rb at 3.35 and 3.39 Å"}, "lowest_mixture_of_other_formulas": [{"formula": "RbNdS2", "space_group": "R-3m", "share_of_atoms": 0.364, "formation_energy_eV_per_atom": -2.133, "structure_is_from": "the Materials Project"}, {"formula": "Nd2US5", "space_group": "Pnma", "share_of_atoms": 0.364, "formation_energy_eV_per_atom": -2.227, "structure_is_from": "the Materials Project"}, {"formula": "Rb2US3", "space_group": "C2/m", "share_of_atoms": 0.273, "formation_energy_eV_per_atom": -1.705, "structure_is_by_analogy": true}], "energy_above_that_mixture_meV_per_atom": 26}, "notes_on_the_results": {"notes": ["The earlier builds can't add it with PAW files that hold 4f electrons in the core. The runs started from the ground state's moments, but not from its filling of the f orbitals, and may have ended in another. The two runs' gaps are 0.82 eV with the coupling and 0.91 eV without it, and the gap that is given adds that change to the ground state's own. The run with the coupling was started afresh, and also from the state without it. The starts ended within 0.1 meV per atom of each other, and the first is given. The spins' common axis was held where it started, and another may be lower in energy.", "Through its 6 S, Nd shares edges with 3 Nd and 3 U. Through its 6 S, U shares edges with 6 Nd. That count leaves out Rb.", "Formation energies here have false steps from one lanthanide to the next. The energy above the hull mostly cancels these steps. These calculations overstate the lanthanides' contraction. In our r²SCAN tests against measured cells, insulators' volumes were typically 2% too large with Pr or Nd and 1 to 2% too small with Dy to Tm, against 0.5% too large with Y, La or Lu.", "In its magnetic order, a distortion strains the crystal by up to 0.2%, which is averaged out in the structure that is given."]}, "run_times": {"relaxation_and_ground_state": ["The learned potential PET-OMat, first guess at the structure, which DFT may not use (11 atoms): 12 s on 4 vCPUs (AMD EPYC).", "Our DFT code, r²SCAN+rVV10 single point, 2 runs (11 atoms): 12 s (63 k-points, light settings) and 20 s (30 k-points, spin-polarised) on 4 vCPUs (Intel Xeon).", "Our DFT code, r²SCAN+rVV10 single point, 10 runs (spin-polarised): from 8 s (11 atoms, 63 k-points, light settings) to 90 s (22 atoms, 72 k-points) on 16 vCPUs (Intel Xeon), summing to 5.1 min.", "Our DFT code, r²SCAN+rVV10 relaxation (11 atoms, 63 k-points, spin-polarised, 6 steps): 4.0 min on 16 vCPUs (Intel Xeon).", "Our DFT code, r²SCAN+rVV10 relaxation (22 atoms, 32 k-points, spin-polarised, 5 steps): 13 min on 32 vCPUs (Intel Xeon).", "Our DFT code, r²SCAN+rVV10 relaxation, with its SCF unconverged (22 atoms, 32 k-points, spin-polarised): 4.8 min on 16 vCPUs (Intel Xeon).", "Our DFT code, r²SCAN+rVV10 single point with band energies, 2 runs (22 atoms, 72 k-points, spin-polarised): 85 s (bands at 38 k-points) and 93 s (bands at 130 k-points) on 16 vCPUs (Intel Xeon).", "Our DFT code, r²SCAN+rVV10 single point with band energies (22 atoms, 18 k-points, bands at 13 k-points, spin-polarised): 83 s on 16 vCPUs (Intel Xeon).", "Our DFT code, r²SCAN+rVV10+SOC single point with band energies, 2 runs (22 atoms, 18 k-points, bands at 13 k-points, with a search for the band edges over many further k-points): 2.5 min (after an SCF without the coupling) and 6.5 min on 16 vCPUs (Intel Xeon).", "Together these used 14 vCPU-hours."]}}